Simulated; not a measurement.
{"formula": "Ca3Ir4Sn4", "space_group": "I-43m", "property": "Mössbauer parameters", "of": {"nucleus": "119Sn"}, "method": {"name": "r²SCAN", "program": "dft", "known_error": "In our tests its isomer shifts missed 27 measured ones by 0.12 mm/s on average, and its splittings were typically a quarter off, and too large for tin(II)."}, "notes": ["The parameters are for atoms at rest. Velocities are for the γ ray of 23.87 keV. The splitting has the sign of eQVzz, for the excited level's tabulated quadrupole moment Q of −132 mb (Stone, IAEA, INDC(NDS)-0833, 2021).", "The isomer shift is against CaSnO₃ or SnO₂, from the density at the nucleus by a straight line that is fitted to the measured shifts of 27 sites. How well it ranks similar crystals hasn't been tested.", "Spin–orbit coupling is left out, which can move the gradients at and beside Ir and Sn. In our tests it moved some heavy elements' by next to nothing, and Bi's in Bi₂Se₃ by over half."], "values": {"sites": {"Sn": {"isomer_shift_mm_per_s": 1.63, "quadrupole_splitting_mm_per_s": 1.83, "Vzz_1e21_V_per_m2": -22.1, "asymmetry": 0, "Vzz_axis": "along ⟨111⟩ (towards a neighbouring Ir)"}}}, "structure": {"cell": {"a": 8.005}, "sites": [["Ca", "6b", 0, 0.5, 0.5], ["Ir", "8c", 0.126, 0.126, 0.126], ["Sn", "8c", 0.3075, 0.3075, 0.3075]], "relaxed_in": "r²SCAN", "starting_structure": "a calculated one from the Alexandria database"}, "ground_state": {"method": "r²SCAN", "program": "dft", "energy_above_hull_meV_per_atom": 47, "magnetic_order": "none"}, "notes_on_the_results": {"notes": ["By Löwdin's projections, Sn's valence shell holds 1.42 s and 2.96 p electrons, of which the p orbital along the axis of Vzz holds 1.03 electrons, and the two across it 0.96 each on average. These counts move charge from anions to cations, so they compare only between sites with like neighbours, and to about 0.03 electron. In our tests an imbalance of under 0.2 electron followed the gradient poorly. In a few test crystals an s electron was worth about +3.6 mm/s of shift, and a p electron −0.4."]}, "run_times": {"this_property": ["r²SCAN single point with electric field gradients, 2 runs (11 atoms): 17 s (7×7×7 k-mesh) and 24 s (9×9×9 k-mesh) on 4 vCPUs (AMD EPYC).", "r²SCAN single point (11 atoms, 7×7×7 k-mesh): 19 s on 4 vCPUs (AMD EPYC).", "Together these used 4.0 vCPU-minutes."]}}